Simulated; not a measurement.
{"formula": "Pb9O4Br10", "space_group": "P4/n", "property": "surface energy and band edges", "of": {"face": "(1 1 0)", "terminations": ["Br, with PbBr at 0.54 Å beneath it as cut", "Br, with Pb at 0.91 Å beneath it as cut"]}, "method": {"name": "r²SCAN+rVV10 on a slab", "program": "dft"}, "notes": ["The cut parts a slightly buckled plane of atoms, and a face that ends in the whole plane can have very different values.", "The slab's two sides differ, so its energy and stress are their means, and any pair of numbers is in the order of the terminations.", "The slab is bare and stoichiometric. A learned potential (PET-OMat) chose its cut.", "The values leave out spin–orbit coupling.", "The remaining notes are on the crystal's structure and ground state.", "The gap in r²SCAN+rVV10 is typically 20 to 30% too narrow, by our tests.", "With spin–orbit coupling a gap in r²SCAN+rVV10 is usually too narrow, so it needn't be nearer the real one than the gap without."], "caution": "Some of these results are doubtful; see the notes after them.", "values": {"mean_surface_energy_J_per_m2": null, "ionisation_energy_eV": null, "electron_affinity_eV": null}, "structure": {"origin_choice": 2, "cell": {"a": 12.263, "c": 8.308}, "sites": [["Pb", "2c", 0.25, 0.25, 0.2173], ["Pb", "8g", 0.0081, 0.6778, 0.1881], ["Pb", "8g", 0.1093, 0.6977, 0.6462], ["O", "8g", 0.1403, 0.7063, 0.3739], ["Br", "2a", 0.25, 0.75, 0], ["Br", "2c", 0.25, 0.25, 0.8821], ["Br", "8g", 0.0421, 0.1228, 0.1253], ["Br", "8g", 0.0657, 0.1283, 0.5806]], "relaxed_in": "r²SCAN+rVV10", "starting_structure": "a calculated one from the Materials Project", "slab": {"atoms": 138, "thickness_A": 26.0, "surface_cell": {"a": 8.31, "b": 17.34, "gamma": 90.0}}}, "ground_state": {"method": "r²SCAN+rVV10", "program": "dft", "energy_above_hull_meV_per_atom": 0, "magnetic_order": "none"}, "notes_on_the_results": {"notes": ["As cut, the slab has an electric field inside, from a polar cut or from charge that passes between its sides, and it wasn't relaxed. Another termination of this face needn't have one. Such a field tilts a slab's levels, and makes its energy depend on its thickness. So its figures are unreliable, and none is given as a value.", "The cut breaks 12.5 Pb–Br (2.89 to 3.48 Å) bonds per nm², besides 1.4 Pb–Br (3.56 Å) contacts, for the two new faces together.", "The remaining notes are on the crystal's structure and ground state.", "The ground state's band edges weren't searched for again with spin–orbit coupling, so its gap with that may be too wide."], "on_the_method": {"known_error": "None applies, since it gives no value."}}, "run_times": {"this_property": ["The learned potential PET-OMat, first guess at the structure, which DFT may not use (46 atoms): 12 s on 4 vCPUs (AMD EPYC).", "The learned potential PET-OMat, screening and relaxations of candidate slabs, 4 runs: from 2.9 min (at most 128 atoms, 1 face) to 14 min (at most 200 atoms, 8 faces) on 16 vCPUs (AMD EPYC), summing to 28 min.", "r²SCAN+rVV10 relaxation in a fixed cell, 12 runs (cell with vacuum): from 74 s (92 atoms, 2 k-points, 10 steps) to 6.4 min (138 atoms, 2 k-points, 9 steps) on 16 vCPUs, summing to 32 min.", "r²SCAN+rVV10 single point, 26 runs: from 10 s (46 atoms, 2 k-points, cell with vacuum) to 9.1 min (138 atoms, 28 k-points, cell with vacuum) on 16 vCPUs, summing to 42 min.", "r²SCAN+rVV10 single point with band energies, 7 runs: from 13 s (46 atoms, 8 k-points, bands at 1 k-point) to 6.4 min (92 atoms, 6 k-points, bands at 17 k-points, cell with vacuum) on 16 vCPUs, summing to 26 min.", "HSE06 single point with band energies (46 atoms, 4 k-points, bands at 2 k-points): 49 s on 32 vCPUs (Intel Xeon).", "HSE06 single point, 6 runs (cell with vacuum): from 48 s (46 atoms, 2 k-points) to 7.3 min (92 atoms, 2 k-points) on 16 vCPUs, summing to 16 min.", "Together these used 39 vCPU-hours.", "These runs were for 7 cuts of its faces together."]}}